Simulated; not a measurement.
{"formula": "SrAg3Ga", "space_group": "I4mm", "property": "plasma frequency and Fermi velocity", "method": {"name": "r²SCAN", "program": "The DFT code and BoltzTraP2 26.3.1", "known_error": "In our tests on 28 metals, its plasma frequencies missed the measured ones by 13% in the median and were mostly too high, most of all in the magnets Fe and FeSn, at 1.7 and 2.6 times the measured."}, "notes": ["BoltzTraP2 interpolated the bands from 399 irreducible k-points. The sums over the Fermi surface are at 300 K, without spin–orbit coupling. The plasma frequency is Drude's, unscreened. All electrons are taken to have one mean free path λ, which isn't calculated. Correlations that make electrons heavier are left out."], "structure": {"cell": {"a": 4.553, "c": 10.912}, "sites": [["Sr", "2a", 0, 0, 0], ["Ag", "2a", 0, 0, 0.3917], ["Ag", "4b", 0, 0.5, 0.243], ["Ga", "2a", 0, 0, 0.6263]], "relaxed_in": "r²SCAN", "starting_structure": "a calculated one from the Alexandria database"}, "values": {"plasma_frequency_eV": 5.44, "rms_fermi_velocity_1e5_m_per_s": 7.65, "resistivity_times_mean_free_path_1e-16_ohm_m2": 13.6, "lowest_plasma_frequency_eV": 5.27, "highest_plasma_frequency_eV": 5.52, "resistivity_times_mean_free_path_along_best_axis_1e-16_ohm_m2": 13.0, "resistivity_times_mean_free_path_along_worst_axis_1e-16_ohm_m2": 15.1}, "ground_state": {"method": "r²SCAN", "program": "dft", "energy_above_hull_meV_per_atom": 62, "magnetic_order": "none"}, "notes_on_the_results": {"notes": ["The plasma frequency is 5.52 eV in the ab plane and 5.27 along c, with a root mean square of 5.44. On their own k-mesh, these sums have 0.44 states per eV and atom at the Fermi level.", "The resistivity times λ is 13.0 × 10⁻¹⁶ Ω m² in the ab plane and 15.1 along c, with a harmonic mean of 13.6."]}, "run_times": {"this_property": ["r²SCAN single point with band energies, 4 runs (5 atoms, 400 k-points): from 17 s (bands at 66 k-points) to 47 s (bands at 320 k-points) on 4 vCPUs (AMD EPYC), summing to 2.2 min.", "r²SCAN single point with band energies (5 atoms, 400 k-points, bands at 399 k-points): 14 s on 16 vCPUs (AMD EPYC).", "BoltzTraP2, band interpolation and Boltzmann transport, 3 runs (5 atoms, 5 bands): from 7 s (180 irreducible k-points) to 10 s (399 irreducible k-points) on 4 vCPUs (AMD EPYC), summing to 25 s.", "Together these used 14 vCPU-minutes."]}}